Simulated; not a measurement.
{"formula": "Bi3ScMo2O12", "space_group": "C2/c", "property": "Bader charges", "method": {"name": "r²SCAN, with Bader's analysis of the density", "program": "our DFT code", "known_error": "In our tests on over 100 crystals, our DFT code's and VASP's mean charges of an element differed by 0.01 e in the median, and by about 0.3 e at most, in perchlorates, where our DFT code's match a calculation with all the electrons."}, "notes": ["Sites are numbered by element in the order of the structure's list, and are given only where an element's atoms differ by 0.05 e or more.", "A Bader charge is not an oxidation state: in a salt it's usually smaller, and in an alloy it also counts how the atoms share the space.", "Our own script averages the atoms' charges, and gives any maximum of the density on a bond between two like atoms of a non-metal or metalloid to those atoms.", "The values leave out spin–orbit coupling.", "The remaining notes are on the crystal's structure and ground state.", "With spin–orbit coupling a gap in r²SCAN is usually too narrow, so it needn't be nearer the real one than the gap without."], "caution": "The crystal's structure or ground state is in some doubt; see the notes after the results.", "values": {"mean_charges_e": {"Bi": 2.06, "Sc": 2.13, "Mo": 2.73, "O": -1.15}, "charges_of_unlike_sites_e": {"O1": -1.28, "O2": -1.32, "O3": -1.01, "O4": -1.14, "O5": -1.06, "O6": -1.09}, "mean_basin_volumes_Å3": {"Bi": 17.7, "Sc": 8.9, "Mo": 10.1, "O": 14.3}}, "structure": {"cell": {"a": 17.03, "b": 11.61, "c": 5.316, "beta": 104.54}, "sites": [["Bi", "4e", 0, 0.1621, 0.25], ["Bi", "8f", 0.1542, 0.3823, 0.4339], ["Sc", "4e", 0, 0.5897, 0.25], ["Mo", "8f", 0.1695, 0.1271, 0.9302], ["O", "8f", 0.0487, 0.2945, 0.53], ["O", "8f", 0.0822, 0.4764, 0.0843], ["O", "8f", 0.097, 0.0422, 0.7222], ["O", "8f", 0.1174, 0.2145, 0.1233], ["O", "8f", 0.216, 0.2129, 0.7356], ["O", "8f", 0.2488, 0.0451, 0.1346]], "relaxed_in": "r²SCAN", "starting_structure": "a calculated one from the Materials Project"}, "ground_state": {"method": "r²SCAN", "program": "our DFT code", "energy_above_hull_meV_per_atom": 0, "magnetic_order": "none"}, "notes_on_the_results": {"notes": ["The remaining notes are on the crystal's structure and ground state.", "The ground state's band edges weren't searched for again with spin–orbit coupling, so its gap with that may be too wide.", "Without spin–orbit coupling, a wide gap in r²SCAN of an oxide of Bi is typically within about 10% of the measured edge of absorption."]}, "run_times": {"this_property": ["Our DFT code, r²SCAN single point with Bader charges (36 atoms, 105 k-points): 28 s on 16 vCPUs (AMD EPYC)."]}}